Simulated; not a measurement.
{"formula": "Fe2GeO5", "space_group": "P-1", "property": "surface energy and band edges", "of": {"face": "(0 1 1)", "termination": "O, with O at 0.33 Å and Fe at 0.99 Å beneath it as cut"}, "method": {"name": "r²SCAN+U (U = 2.5 eV on Fe) on a slab, with HSE06 for the band edges that are marked so", "program": "dft", "known_error": "Magnets with a gap are untested, and on ten faces of other crystals ionisation energies were on average 0.8 eV too low in r²SCAN and 0.4 eV off in HSE06, and up to 1.7 and 1.1 too low. No slab in those tests had a U."}, "notes": ["The slab was started in the crystal's magnetic order, and no other was tried at the face.", "The band edges are the crystal's own, and leave out the face's states in the gap.", "The moments are sizes, for each element's outermost atoms, however deep those lie. Each is within a sphere whose radius is about 0.4 of its atom's shortest bond, so a change in that bond at the face changes the value by that alone.", "The cut isn't flat, but goes round some atoms.", "The cut breaks 17.7 Fe–O (1.99 to 2.11 Å) bonds per nm², for the two new faces together.", "With a U, the d or f electrons at a face may have several states, and no other was sought.", "The slab is bare and stoichiometric. A learned potential (PET-OMat) chose its cut and starting positions, from which r²SCAN+U relaxed it, with its middle held. A reconstruction may have been missed.", "The remaining notes are on the crystal's structure and ground state.", "In our tests on oxides, the gap in r²SCAN with a U missed measured ones by 0.5 eV on average, and was about as often too wide as too narrow.", "r²SCAN+U can choose the wrong magnetic order, or give one to a crystal that really has none."], "caution": "The crystal's structure or ground state is in some doubt; see the notes after the results.", "structure": {"cell": {"a": 5.939, "b": 7.556, "c": 8.384, "alpha": 74.11, "beta": 90.43, "gamma": 78.92}, "sites": [["Fe", "2i", 0.0402, 0.3327, 0.2962], ["Fe", "2i", 0.1348, 0.905, 0.3827], ["Fe", "2i", 0.3308, 0.1131, 0.0795], ["Fe", "2i", 0.4503, 0.7049, 0.6984], ["Ge", "2i", 0.2101, 0.7035, 0.0626], ["Ge", "2i", 0.3163, 0.2889, 0.6662], ["O", "2i", 0.0337, 0.2948, 0.0566], ["O", "2i", 0.0706, 0.2827, 0.5522], ["O", "2i", 0.1378, 0.8775, 0.6301], ["O", "2i", 0.1632, 0.8949, 0.1497], ["O", "2i", 0.2614, 0.4982, 0.7281], ["O", "2i", 0.2591, 0.5014, 0.235], ["O", "2i", 0.3168, 0.1251, 0.3139], ["O", "2i", 0.3733, 0.1047, 0.8519], ["O", "2i", 0.4419, 0.7148, 0.9345], ["O", "2i", 0.4465, 0.7281, 0.4558]], "relaxed_in": "r²SCAN+U (U = 2.5 eV on Fe)", "starting_structure": "a calculated one from the Materials Cloud three-dimensional crystals database, as copied in the data set Massive Atomic Diversity", "slab": {"atoms": 96, "thickness_A": 18.8, "surface_cell": {"a": 5.94, "b": 9.63, "gamma": 80.9}}}, "values": {"surface_energy_J_per_m2": 1.3, "ionisation_energy_eV": 7.49, "electron_affinity_eV": 5.49, "ionisation_energy_hse06_eV": 8.25, "electron_affinity_hse06_eV": 5.29, "gap_at_face_eV": 1.24, "filled_surface_states_above_valence_top_eV": 0.65, "empty_surface_states_below_conduction_bottom_eV": 0.11, "tensile_surface_stress_averaged_over_directions_N_per_m": -0.1, "outer_atoms_move_out_from_slab_middle_A": {"O": -0.12}, "moment_within_spheres_of_topmost_atoms_μB": {"Fe": 3.78}, "their_moment_within_spheres_in_the_crystal_μB": {"Fe": 4.0}}, "ground_state": {"method": "r²SCAN+U", "program": "dft", "energy_above_hull_meV_per_atom": 28, "magnetic_order": "ferrimagnetic"}, "notes_on_the_results": {"notes": ["The remaining notes are on the crystal's structure and ground state.", "Its opposed Fe moments are equal, as in an antiferromagnet, and it counts as ferrimagnetic only because no symmetry relates their sites.", "In rougher runs, whose k-points may differ, another magnetic order lies only 2.0 meV per Fe above the one that is given, and has a gap in r²SCAN+U that is about 0.3 eV wider."]}, "run_times": {"this_property": ["The learned potential PET-OMat, first guess at the structure, which DFT may not use (32 atoms): 11 s on 4 vCPUs (AMD EPYC).", "The learned potential PET-OMat, screening and relaxations of candidate slabs, 4 runs: from 98 s (at most 96 atoms, 1 face) to 9.3 min (at most 96 atoms, 12 faces) on 16 vCPUs (AMD EPYC), summing to 19 min.", "r²SCAN+U relaxation in a fixed cell, 6 runs (spin-polarised, cell with vacuum): from 34 s (64 atoms, 9 k-points, 5 steps) to 92 s (96 atoms, 6 k-points, 6 steps) on 16 vCPUs, summing to 5.9 min.", "r²SCAN+U single point, 12 runs (spin-polarised): from 14 s (32 atoms, 48 k-points) to 2.2 min (96 atoms, 12 k-points, cell with vacuum) on 16 vCPUs, summing to 10 min.", "r²SCAN+U single point with band energies, 4 runs (spin-polarised): from 13 s (32 atoms, 24 k-points, bands at 1 k-point) to 5.7 min (96 atoms, 12 k-points, bands at 29 k-points, cell with vacuum) on 16 vCPUs, summing to 13 min.", "HSE06 single point with band energies (32 atoms, 24 k-points, bands at 2 k-points, spin-polarised): 58 s on 16 vCPUs (AMD EPYC).", "HSE06 single point, 3 runs (64 atoms, 6 k-points, spin-polarised, cell with vacuum): 2.6 to 5.8 min each on 16 vCPUs, summing to 11 min.", "Together these used 16 vCPU-hours.", "These runs were for 3 cuts of its faces together."]}}